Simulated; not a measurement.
{"formula": "Na2YSbTe4", "space_group": "P2/m", "property": "relaxed structure and formation energy", "method": {"name": "r²SCAN+rVV10", "program": "dft"}, "notes": ["A learned potential took the relaxation's first steps, and DFT finished it. No distortion of lower symmetry was looked for, except any that an order of spins or orbitals brings, so the crystal may be unstable against one.", "The values with spin–orbit coupling rest on a further run, with no atom moved. All the others leave it out.", "The hull is built from a list of measured and predicted phases of these elements, in the same method. Most of those were relaxed by a learned potential and then loosely by DFT, which in a few left the potential's cell as it was.", "In our tests the cohesive energies of 22 transition metals missed by 0.4 eV per atom on average, and a compound carries its elements' errors in proportion.", "A label such as Na1 counts that element's sites, in the structure's order.", "The formation energy is relative to bcc Na, hcp Y (ferromagnetic in r²SCAN+rVV10, unlike the real metal; the moments lower that metal by about 40 meV per Y atom), rhombohedral Sb and trigonal Te.", "Our list of phases has no other structure of this formula, so none was compared.", "The gap in r²SCAN+rVV10 is typically 20 to 30% too narrow, by our tests."], "structure": {"cell": {"a": 7.655, "b": 4.392, "c": 7.835, "beta": 108.76}, "sites": [["Na", "1a", 0, 0, 0], ["Na", "1e", 0.5, 0.5, 0], ["Y", "1f", 0, 0.5, 0.5], ["Sb", "1g", 0.5, 0, 0.5], ["Te", "2m", 0.2462, 0, 0.7339], ["Te", "2n", 0.2562, 0.5, 0.2659]], "relaxed_in": "r²SCAN+rVV10", "before_relaxation": {"source": "a calculated one from the Alexandria database", "space_group": "P2/m", "cell": {"a": 7.726, "b": 4.434, "c": 7.977, "beta": 108.73}, "sites": [["Na", "1a", 0, 0, 0], ["Na", "1e", 0.5, 0.5, 0], ["Y", "1f", 0, 0.5, 0.5], ["Sb", "1g", 0.5, 0, 0.5], ["Te", "2m", 0.2453, 0, 0.7302], ["Te", "2n", 0.2567, 0.5, 0.2697]]}}, "values": {"formation_energy_eV_per_atom": -1.049, "energy_above_hull_meV_per_atom": 5, "cohesive_energy_eV_per_atom": 3.48, "band_gap_eV": 1.21, "gap_is_direct": false, "least_direct_gap_eV": 1.49, "density_g_per_cm3": 5.11, "volume_Å3_per_atom": 31.18, "magnetic_order": "none", "formation_energy_with_spin_orbit_eV_per_atom": -1.04, "band_gap_with_spin_orbit_eV": 1.13, "least_direct_gap_with_spin_orbit_eV": 1.3, "dimensions_of_bonding": 3, "is_polar": false, "nearest_neighbours_Å": {"Sb–Te": 3.07, "Y–Te": 3.08, "Na–Te": 3.21}, "neighbours": {"Na1": "6 Te (4 at 3.22 and 2 at 3.23 Å) [NaTe₆ octahedron, angles 86 to 94°]", "Na2": "6 Te (2 at 3.21 and 4 at 3.22 Å) [NaTe₆ octahedron, angles 86 to 94°]", "Y": "6 Te (4 at 3.08 and 2 at 3.09 Å) [YTe₆ octahedron]", "Sb": "6 Te (2 at 3.07 and 4 at 3.08 Å) [SbTe₆ octahedron]", "Te1": "1 Sb at 3.07 Å, 2 Y at 3.08 Å and 3 Na (2 at 3.22 and 1 at 3.23 Å)", "Te2": "2 Sb at 3.08 Å, 1 Y at 3.09 Å and 3 Na (1 at 3.21 and 2 at 3.22 Å)"}, "lowest_mixture_of_other_formulas": [{"formula": "NaSbTe2", "space_group": "R-3m", "share_of_atoms": 0.5, "formation_energy_eV_per_atom": -0.532, "structure_is_from": "the Materials Project"}, {"formula": "NaYTe2", "space_group": "R-3m", "share_of_atoms": 0.5, "formation_energy_eV_per_atom": -1.577, "structure_is_by_analogy": true}], "energy_above_that_mixture_meV_per_atom": 5}, "notes_on_the_results": {"notes": ["Through its 6 Te, Na1 shares edges with 6 Na, 4 Y and 2 Sb, and corners with 6 Sb. Through its 6 Te, Na2 shares edges with 6 Na, 2 Y and 4 Sb, and corners with 6 Y. Through its 6 Te, Y shares edges with 6 Na, 2 Y and 4 Sb, and corners with 6 Na. Through its 6 Te, Sb shares edges with 6 Na, 4 Y and 2 Sb, and corners with 6 Na.", "No moments survive from a start with parallel spins.", "The band gap is indirect, from the zone-boundary point k = (0, 0.5, 0) to the zone-boundary point k = (0.5, 0, 0). The least direct gap lies at the zone-boundary point k = (0.5, 0, 0). Here k is in the reciprocal axes of the conventional cell."], "on_the_method": {"known_error": "On compounds with a large volume per atom in our tests, it missed measured formation enthalpies by 0.06 eV per atom and volumes by 1.7% on average. Its competing phases and elements may have used any of our builds. Put on one zero, their energies agreed within 0.13 meV per atom in nine of ten, but about one magnetic run in fifty ended in another state."}}, "run_times": {"relaxation_and_ground_state": ["The learned potential PET-MAD, first guess at the structure, which DFT may not use (8 atoms): 15 s on 4 vCPUs (Intel Xeon).", "r²SCAN+rVV10 single point, 3 runs (8 atoms): from 8 s (32 k-points) to 35 s (144 k-points) on 4 vCPUs (Intel Xeon), summing to 74 s.", "r²SCAN+rVV10 relaxation (8 atoms, 36 k-points, 5 steps): 44 s on 4 vCPUs (Intel Xeon).", "r²SCAN+rVV10 single point with band energies (8 atoms, 36 k-points, bands at 109 k-points): 10 s on 16 vCPUs (Intel Xeon).", "r²SCAN+rVV10 single point with band energies, 2 runs (8 atoms, 36 k-points): 17 s (bands at 52 k-points) and 17 s (bands at 10 k-points) on 4 vCPUs (Intel Xeon).", "r²SCAN+rVV10+SOC single point with band energies (8 atoms, 32 k-points, bands at 13 k-points): 7 s on 16 vCPUs (AMD EPYC).", "Together these used 16 vCPU-minutes."]}}